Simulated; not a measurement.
{"material": "amorphous Sr₀.₈Ga₀.₂O₁.₁ on 4H-SiC", "family": "amorphous insulators on GaN and silicon carbide", "design": {"channel": "4H-SiC", "host": "Sr", "guest": "Ga", "share": 0.2, "nitrogen": 0}, "what": "one periodic stack of amorphous Sr₀.₈Ga₀.₂O₁.₁ and 4H-SiC(0001), with two interfaces", "formula": "Ga10Sr40C120H24O67Si120", "method": "Quenched from the melt with the learned potential PET-MAD, and partly relaxed in r²SCAN with the channel's inner planes held. The barriers use this stack's line-up, HSE06 edges for the channel, and dielectric-dependent PBE0 edges for the vibrating glass. The channel is two mirrored halves, whose backs are capped with hydrogen and face each other across a gap.", "check_against_measurements": {"summary": "Barriers for holes were compared with 18 photoemission values from three groups, mostly of simple oxides on GaN. A change of insulator within one group's values was 0.63 eV off, against 1.03 eV for predicting no change, but among the metal oxides alone it was hardly better than predicting no change. Barriers for electrons failed the same check (1.6 eV off, no better than no change), and oxynitrides, the interface's own dipole and the other properties are unchecked.", "properties": {"barrier for holes": {"bar": "missed, with an error in a change of 0.63 eV, where 0.5 was allowed and predicting no change gives 1.03", "least_change_taken_as_resolved": "0.65 eV"}}, "failed": {"barrier for electrons": "an error in a change of 1.63 eV, against a bar of 0.50 and 1.60 for predicting no change"}}, "known_limit": "Against 12 measured cases on GaN and SiC, ten of this method's conduction edges were within about 0.8 eV, as often high as low. MgO's was about 3 eV too low, and that of an oxide of Al and Ti 1.5 eV too high. So a change in the barrier for electrons between insulators was no better than predicting none.", "caveats": ["By our own rule, a cell is partly crystallised if its cations' strongest Bragg peak is over half a perfect crystal's. Glassy ones have 0.15 to 0.4 of it, and some lie between.", "The hybrid's gaps of these glasses can miss those of real films by about 2 eV either way. Silica's is 9.9 eV against a measured 8.9 (Afanas'ev and Stesmans, 2000), and MgO's barriers on GaN are 2.3 eV for holes and 0.1 for electrons, against a measured 1.2 and 2.8 (Supardan and colleagues, 2019)."], "quench_ps": 13.8, "partly_crystallised": false, "strongest_bragg_peak_of_the_cations": 0.147, "barriers_ev": {"electrons": -0.15, "holes": 1.81}, "r2scan_gap_at_one_k_point_ev": 1.829, "largest_force_left_ev_angstrom": 0.057, "structure_from_learned_potential": {"lattice_angstrom": [[9.228, 5.328, 0.0], [-9.228, 5.328, 0.0], [0.0, 0.0, 51.678]], "sites_fractional": [["Si", 0.9989, 0.5015, 0.5322], ["Si", 0.1655, 0.831, 0.5329], ["Si", 0.9986, 0.0028, 0.5305], ["Si", 0.1692, 0.3388, 0.5319], ["Si", 0.3376, 0.6712, 0.5317], ["Si", 0.3328, 0.1674, 0.5332], ["Si", 0.4998, 0.5008, 0.5311], ["Si", 0.6703, 0.8359, 0.5288], ["Si", 0.5016, 0.0019, 0.5294], ["Si", 0.6641, 0.3325, 0.5315], ["Si", 0.8327, 0.6656, 0.5217], ["Si", 0.8335, 0.1676, 0.5298], ["C", 0.1667, 0.6672, 0.5194], ["C", 0.3312, 0.9995, 0.5196], ["C", 0.1678, 0.1689, 0.5193], ["C", 0.3353, 0.5034, 0.5186], ["C", 0.5027, 0.8353, 0.5177], ["C", 0.4982, 0.3328, 0.519], ["C", 0.666, 0.6673, 0.5174], ["C", 0.8344, 0.0022, 0.5172], ["C", 0.6674, 0.1692, 0.5178], ["C", 0.8322, 0.4979, 0.518], ["C", 0.001, 0.8344, 0.5184], ["C", 0.0001, 0.3357, 0.519], ["Si", 0.1671, 0.6667, 0.4825], ["Si", 0.3328, 0.9999, 0.4824], ["Si", 0.1674, 0.1678, 0.4824], ["Si", 0.3331, 0.5001, 0.4821], ["Si", 0.5, 0.8336, 0.4815], ["Si", 0.4985, 0.3322, 0.4823], ["Si", 0.6653, 0.6665, 0.4805], ["Si", 0.8337, 0.0012, 0.4812], ["Si", 0.6665, 0.167, 0.4816], ["Si", 0.8332, 0.4984, 0.4809], ["Si", 0.0016, 0.8345, 0.4811], ["Si", 0.0006, 0.334, 0.4822], ["C", 0.1667, 0.5, 0.4695], ["C", 0.3333, 0.8333, 0.4695], ["C", 0.1667, 1.0, 0.4695], ["C", 0.3333, 0.3333, 0.4695], ["C", 0.5, 0.6667, 0.4695], ["C", 0.5, 0.1667, 0.4695], ["C", 0.6667, 0.5, 0.4695], ["C", 0.8333, 0.8333, 0.4695], ["C", 0.6667, 1.0, 0.4695], ["C", 0.8333, 0.3333, 0.4695], ["C", 0.0, 0.6667, 0.4695], ["C", 0.0, 0.1667, 0.4695], ["Si", 0.1667, 0.5, 0.4328], ["Si", 0.3333, 0.8333, 0.4328], ["Si", 0.1667, 1.0, 0.4328], ["Si", 0.3333, 0.3333, 0.4328], ["Si", 0.5, 0.6667, 0.4328], ["Si", 0.5, 0.1667, 0.4328], ["Si", 0.6667, 0.5, 0.4328], ["Si", 0.8333, 0.8333, 0.4328], ["Si", 0.6667, 1.0, 0.4328], ["Si", 0.8333, 0.3333, 0.4328], ["Si", 0.0, 0.6667, 0.4328], ["Si", 0.0, 0.1667, 0.4328], ["C", 0.1667, 0.6667, 0.4206], ["C", 0.3333, 0.0, 0.4206], ["C", 0.1667, 0.1667, 0.4206], ["C", 0.3333, 0.5, 0.4206], ["C", 0.5, 0.8333, 0.4206], ["C", 0.5, 0.3333, 0.4206], ["C", 0.6667, 0.6667, 0.4206], ["C", 0.8333, 0.0, 0.4206], ["C", 0.6667, 0.1667, 0.4206], ["C", 0.8333, 0.5, 0.4206], ["C", 0.0, 0.8333, 0.4206], ["C", 0.0, 0.3333, 0.4206], ["Si", 0.1667, 0.6667, 0.3841], ["Si", 0.3333, 0.0, 0.3841], ["Si", 0.1667, 0.1667, 0.3841], ["Si", 0.3333, 0.5, 0.3841], ["Si", 0.5, 0.8333, 0.3841], ["Si", 0.5, 0.3333, 0.3841], ["Si", 0.6667, 0.6667, 0.3841], ["Si", 0.8333, 0.0, 0.3841], ["Si", 0.6667, 0.1667, 0.3841], ["Si", 0.8333, 0.5, 0.3841], ["Si", 0.0, 0.8333, 0.3841], ["Si", 0.0, 0.3333, 0.3841], ["C", 1.0, 0.5, 0.372], ["C", 0.1667, 0.8333, 0.372], ["C", 0.0, 0.0, 0.372], ["C", 0.1667, 0.3333, 0.372], ["C", 0.3333, 0.6667, 0.372], ["C", 0.3333, 0.1667, 0.372], ["C", 0.5, 0.5, 0.372], ["C", 0.6667, 0.8333, 0.372], ["C", 0.5, 1.0, 0.372], ["C", 0.6667, 0.3333, 0.372], ["C", 0.8333, 0.6667, 0.372], ["C", 0.8333, 0.1667, 0.372], ["Si", 1.0, 0.5, 0.3354], ["Si", 0.1667, 0.8333, 0.3354], ["Si", 0.0, 0.0, 0.3354], ["Si", 0.1667, 0.3333, 0.3354], ["Si", 0.3333, 0.6667, 0.3354], ["Si", 0.3333, 0.1667, 0.3354], ["Si", 0.5, 0.5, 0.3354], ["Si", 0.6667, 0.8333, 0.3354], ["Si", 0.5, 1.0, 0.3354], ["Si", 0.6667, 0.3333, 0.3354], ["Si", 0.8333, 0.6667, 0.3354], ["Si", 0.8333, 0.1667, 0.3354], ["C", 0.1667, 0.6667, 0.3232], ["C", 0.3333, 0.0, 0.3232], ["C", 0.1667, 0.1667, 0.3232], ["C", 0.3333, 0.5, 0.3232], ["C", 0.5, 0.8333, 0.3232], ["C", 0.5, 0.3333, 0.3232], ["C", 0.6667, 0.6667, 0.3232], ["C", 0.8333, 0.0, 0.3232], ["C", 0.6667, 0.1667, 0.3232], ["C", 0.8333, 0.5, 0.3232], ["C", 0.0, 0.8333, 0.3232], ["C", 0.0, 0.3333, 0.3232], ["H", 0.1667, 0.6667, 0.3025], ["H", 0.3333, 0.0, 0.3025], ["H", 0.1667, 0.1667, 0.3025], ["H", 0.3333, 0.5, 0.3025], ["H", 0.5, 0.8333, 0.3025], ["H", 0.5, 0.3333, 0.3025], ["H", 0.6667, 0.6667, 0.3025], ["H", 0.8333, 0.0, 0.3025], ["H", 0.6667, 0.1667, 0.3025], ["H", 0.8333, 0.5, 0.3025], ["H", 0.0, 0.8333, 0.3025], ["H", 0.0, 0.3333, 0.3025], ["Si", 0.9965, 0.4961, 0.0008], ["Si", 0.1595, 0.8266, 0.9987], ["Si", 0.0006, 0.9997, 0.9993], ["Si", 0.1626, 0.3335, 0.0015], ["Si", 0.3348, 0.6704, 0.9984], ["Si", 0.33, 0.1687, 0.9996], ["Si", 0.4936, 0.5025, 0.9984], ["Si", 0.666, 0.8329, 0.008], ["Si", 0.5003, 0.0054, 0.9985], ["Si", 0.6624, 0.3357, 0.9988], ["Si", 0.8311, 0.6658, 0.9995], ["Si", 0.8272, 0.1631, 0.9986], ["C", 0.1659, 0.6657, 0.0118], ["C", 0.3289, 0.998, 0.0105], ["C", 0.1638, 0.1659, 0.0126], ["C", 0.3301, 0.5026, 0.0122], ["C", 0.5001, 0.837, 0.0121], ["C", 0.4959, 0.3354, 0.0116], ["C", 0.6646, 0.6646, 0.0122], ["C", 0.8343, 0.0003, 0.0122], ["C", 0.6645, 0.1686, 0.0118], ["C", 0.831, 0.5005, 0.0122], ["C", 0.9975, 0.8327, 0.0117], ["C", 0.9938, 0.3291, 0.0124], ["Si", 0.1665, 0.6663, 0.0484], ["Si", 0.3326, 0.9999, 0.0479], ["Si", 0.1667, 0.1664, 0.0488], ["Si", 0.3325, 0.5003, 0.0485], ["Si", 0.4991, 0.8341, 0.0493], ["Si", 0.4989, 0.3334, 0.0482], ["Si", 0.6664, 0.665, 0.0494], ["Si", 0.8346, 0.0012, 0.0494], ["Si", 0.6664, 0.1677, 0.0482], ["Si", 0.833, 0.4999, 0.0485], ["Si", 0.0002, 0.8332, 0.0484], ["Si", 0.9984, 0.3327, 0.0487], ["C", 0.1667, 0.5, 0.0608], ["C", 0.3333, 0.8333, 0.0608], ["C", 0.1667, 1.0, 0.0608], ["C", 0.3333, 0.3333, 0.0608], ["C", 0.5, 0.6667, 0.0608], ["C", 0.5, 0.1667, 0.0608], ["C", 0.6667, 0.5, 0.0608], ["C", 0.8333, 0.8333, 0.0608], ["C", 0.6667, 1.0, 0.0608], ["C", 0.8333, 0.3333, 0.0608], ["C", 0.0, 0.6667, 0.0608], ["C", 0.0, 0.1667, 0.0608], ["Si", 0.1667, 0.5, 0.0974], ["Si", 0.3333, 0.8333, 0.0974], ["Si", 0.1667, 1.0, 0.0974], ["Si", 0.3333, 0.3333, 0.0974], ["Si", 0.5, 0.6667, 0.0974], ["Si", 0.5, 0.1667, 0.0974], ["Si", 0.6667, 0.5, 0.0974], ["Si", 0.8333, 0.8333, 0.0974], ["Si", 0.6667, 1.0, 0.0974], ["Si", 0.8333, 0.3333, 0.0974], ["Si", 0.0, 0.6667, 0.0974], ["Si", 0.0, 0.1667, 0.0974], ["C", 0.1667, 0.6667, 0.1096], ["C", 0.3333, 0.0, 0.1096], ["C", 0.1667, 0.1667, 0.1096], ["C", 0.3333, 0.5, 0.1096], ["C", 0.5, 0.8333, 0.1096], ["C", 0.5, 0.3333, 0.1096], ["C", 0.6667, 0.6667, 0.1096], ["C", 0.8333, 0.0, 0.1096], ["C", 0.6667, 0.1667, 0.1096], ["C", 0.8333, 0.5, 0.1096], ["C", 0.0, 0.8333, 0.1096], ["C", 0.0, 0.3333, 0.1096], ["Si", 0.1667, 0.6667, 0.1462], ["Si", 0.3333, 0.0, 0.1462], ["Si", 0.1667, 0.1667, 0.1462], ["Si", 0.3333, 0.5, 0.1462], ["Si", 0.5, 0.8333, 0.1462], ["Si", 0.5, 0.3333, 0.1462], ["Si", 0.6667, 0.6667, 0.1462], ["Si", 0.8333, 0.0, 0.1462], ["Si", 0.6667, 0.1667, 0.1462], ["Si", 0.8333, 0.5, 0.1462], ["Si", 0.0, 0.8333, 0.1462], ["Si", 0.0, 0.3333, 0.1462], ["C", 1.0, 0.5, 0.1582], ["C", 0.1667, 0.8333, 0.1582], ["C", 0.0, 0.0, 0.1582], ["C", 0.1667, 0.3333, 0.1582], ["C", 0.3333, 0.6667, 0.1582], ["C", 0.3333, 0.1667, 0.1582], ["C", 0.5, 0.5, 0.1582], ["C", 0.6667, 0.8333, 0.1582], ["C", 0.5, 1.0, 0.1582], ["C", 0.6667, 0.3333, 0.1582], ["C", 0.8333, 0.6667, 0.1582], ["C", 0.8333, 0.1667, 0.1582], ["Si", 1.0, 0.5, 0.1949], ["Si", 0.1667, 0.8333, 0.1949], ["Si", 0.0, 0.0, 0.1949], ["Si", 0.1667, 0.3333, 0.1949], ["Si", 0.3333, 0.6667, 0.1949], ["Si", 0.3333, 0.1667, 0.1949], ["Si", 0.5, 0.5, 0.1949], ["Si", 0.6667, 0.8333, 0.1949], ["Si", 0.5, 1.0, 0.1949], ["Si", 0.6667, 0.3333, 0.1949], ["Si", 0.8333, 0.6667, 0.1949], ["Si", 0.8333, 0.1667, 0.1949], ["C", 0.1667, 0.6667, 0.2071], ["C", 0.3333, 0.0, 0.2071], ["C", 0.1667, 0.1667, 0.2071], ["C", 0.3333, 0.5, 0.2071], ["C", 0.5, 0.8333, 0.2071], ["C", 0.5, 0.3333, 0.2071], ["C", 0.6667, 0.6667, 0.2071], ["C", 0.8333, 0.0, 0.2071], ["C", 0.6667, 0.1667, 0.2071], ["C", 0.8333, 0.5, 0.2071], ["C", 0.0, 0.8333, 0.2071], ["C", 0.0, 0.3333, 0.2071], ["H", 0.1667, 0.6667, 0.2278], ["H", 0.3333, 0.0, 0.2278], ["H", 0.1667, 0.1667, 0.2278], ["H", 0.3333, 0.5, 0.2278], ["H", 0.5, 0.8333, 0.2278], ["H", 0.5, 0.3333, 0.2278], ["H", 0.6667, 0.6667, 0.2278], ["H", 0.8333, 0.0, 0.2278], ["H", 0.6667, 0.1667, 0.2278], ["H", 0.8333, 0.5, 0.2278], ["H", 0.0, 0.8333, 0.2278], ["H", 0.0, 0.3333, 0.2278], ["Sr", 0.9, 0.3331, 0.7531], ["O", 0.5136, 0.0029, 0.5612], ["O", 0.2069, 0.4481, 0.6936], ["Sr", 0.555, 0.6522, 0.8373], ["O", 0.9667, 0.4938, 0.7958], ["Sr", 0.9999, 0.5151, 0.8781], ["Sr", 0.7617, 0.2601, 0.82], ["O", 0.7078, 0.9547, 0.8223], ["Ga", 0.9696, 0.638, 0.9525], ["O", 0.7016, 0.1533, 0.7786], ["Sr", 0.1678, 0.2877, 0.8748], ["O", 0.0365, 0.0404, 0.8538], ["Sr", 0.1505, 0.0432, 0.6586], ["O", 0.155, 0.3268, 0.97], ["Ga", 0.4799, 0.2221, 0.6459], ["O", 0.1374, 0.8042, 0.9668], ["Ga", 0.9348, 0.8524, 0.7639], ["O", 0.7726, 0.8497, 0.7522], ["Sr", 0.4955, 0.3696, 0.9369], ["Sr", 0.1861, 0.787, 0.7785], ["Sr", 0.8213, 0.3097, 0.5952], ["O", 0.5265, 0.1952, 0.9137], ["O", 0.2214, 0.5384, 0.8938], ["O", 0.6725, 0.3383, 0.5624], ["O", 0.3463, 0.4039, 0.8406], ["O", 0.3545, 0.693, 0.9676], ["O", 0.3054, 0.9919, 0.813], ["Sr", 0.8048, 0.9077, 0.7038], ["O", 0.5812, 0.3634, 0.8081], ["O", 0.9518, 0.5587, 0.9211], ["O", 0.0011, 0.4984, 0.6548], ["Sr", 0.9589, 0.056, 0.8104], ["O", 0.3546, 0.0225, 0.6435], ["Sr", 0.6062, 0.8982, 0.776], ["Sr", 0.151, 0.4808, 0.8199], ["Sr", 0.4176, 0.2152, 0.8397], ["O", 0.4062, 0.6732, 0.8034], ["O", 0.9619, 0.8191, 0.685], ["O", 0.9755, 0.1539, 0.6745], ["Ga", 0.1509, 0.1739, 0.9525], ["O", 0.0024, 0.9153, 0.6208], ["Sr", 0.5261, 0.6821, 0.5951], ["O", 0.8307, 0.6654, 0.9679], ["O", 0.9789, 0.237, 0.6161], ["O", 0.1729, 0.3505, 0.563], ["Sr", 0.8248, 0.003, 0.6374], ["Sr", 0.3447, 0.9843, 0.5925], ["O", 0.1493, 0.8272, 0.5643], ["Ga", 0.1084, 0.2452, 0.7012], ["Sr", 0.7784, 0.2712, 0.6723], ["Sr", 0.3213, 0.9853, 0.9382], ["Sr", 0.4644, 0.3673, 0.7144], ["O", 0.1151, 0.013, 0.7594], ["Ga", 0.3313, 0.7233, 0.8808], ["Ga", 0.5451, 0.0646, 0.8932], ["O", 0.2344, 0.7347, 0.6901], ["O", 0.3512, 0.6074, 0.6293], ["Sr", 0.7895, 0.0327, 0.8663], ["Sr", 0.1979, 0.5116, 0.9396], ["O", 0.2279, 0.1645, 0.7002], ["Sr", 0.8075, 0.5855, 0.7141], ["Sr", 0.9018, 0.7706, 0.5832], ["O", 0.3169, 0.1711, 0.9676], ["Sr", 0.1753, 0.9034, 0.7168], ["Sr", 0.4199, 0.8423, 0.6512], ["Sr", 0.1711, 0.5301, 0.5902], ["O", 0.5114, 0.779, 0.8678], ["O", 0.9833, 0.5011, 0.5633], ["Sr", 0.5314, 0.3729, 0.5937], ["O", 0.3454, 0.2996, 0.7545], ["O", 0.9307, 0.8084, 0.7996], ["O", 0.1994, 0.7137, 0.8543], ["O", 0.5024, 0.0032, 0.9674], ["Sr", 0.7742, 0.2791, 0.9367], ["O", 0.9939, 0.4919, 0.969], ["Ga", 0.0914, 0.5429, 0.6879], ["O", 0.656, 0.3406, 0.9679], ["O", 0.9272, 0.4423, 0.7076], ["Sr", 0.4297, 0.7353, 0.7131], ["O", 0.3505, 0.2874, 0.6336], ["O", 0.6288, 0.2592, 0.6236], ["O", 0.3806, 0.8804, 0.7482], ["O", 0.6808, 0.8381, 0.5606], ["O", 0.8225, 0.1521, 0.5617], ["O", 0.6952, 0.6224, 0.6196], ["O", 0.9861, 0.9888, 0.5613], ["O", 0.6666, 0.3953, 0.7446], ["Sr", 0.3901, 0.4332, 0.792], ["Sr", 0.9134, 0.6804, 0.6464], ["Sr", 0.0901, 0.8611, 0.8377], ["Sr", 0.4507, 0.8946, 0.8312], ["O", 0.496, 0.524, 0.968], ["O", 0.3349, 0.1672, 0.5651], ["O", 0.5204, 0.5215, 0.5618], ["O", 0.0203, 0.205, 0.7331], ["O", 0.3503, 0.685, 0.5628], ["Sr", 0.4914, 0.1733, 0.7684], ["Ga", 0.6661, 0.9895, 0.5755], ["Ga", 0.1482, 0.2007, 0.7573], ["O", 0.118, 0.283, 0.7873], ["O", 0.5771, 0.1173, 0.8585], ["O", 0.3783, 0.882, 0.9024], ["O", 0.6188, 0.9418, 0.6089], ["O", 0.7018, 0.0585, 0.9088], ["O", 0.2164, 0.2461, 0.9211], ["Sr", 0.1237, 0.1593, 0.5921], ["O", 0.9801, 0.722, 0.7479], ["O", 0.5915, 0.629, 0.7005], ["Sr", 0.1549, 0.3814, 0.6466], ["O", 0.006, 0.009, 0.9676], ["Sr", 0.626, 0.9, 0.9459], ["Sr", 0.7847, 0.5454, 0.7829], ["Sr", 0.5232, 0.5397, 0.6561], ["O", 0.9609, 0.3063, 0.8532], ["O", 0.6283, 0.9331, 0.6775], ["O", 0.8151, 0.1381, 0.9678], ["O", 0.5815, 0.3376, 0.6742]]}, "structure_after_r2scan": {"lattice_angstrom": [[9.228, 5.328, 0.0], [-9.228, 5.328, 0.0], [0.0, 0.0, 51.678]], "sites_fractional": [["Si", 0.0018, 0.5023, 0.5322], ["Si", 0.1678, 0.8307, 0.5324], ["Si", 0.9986, 0.0012, 0.5304], ["Si", 0.17, 0.3375, 0.5316], ["Si", 0.3392, 0.6702, 0.5318], ["Si", 0.3351, 0.1667, 0.5329], ["Si", 0.5012, 0.4998, 0.5311], ["Si", 0.671, 0.8353, 0.5285], ["Si", 0.5029, 0.0012, 0.5296], ["Si", 0.6668, 0.3324, 0.5313], ["Si", 0.8335, 0.6652, 0.5216], ["Si", 0.8343, 0.1663, 0.5296], ["C", 0.1689, 0.6668, 0.5193], ["C", 0.3332, 0.9994, 0.5195], ["C", 0.1686, 0.1677, 0.5194], ["C", 0.3364, 0.5024, 0.5186], ["C", 0.5031, 0.8346, 0.5177], ["C", 0.5003, 0.3326, 0.519], ["C", 0.6668, 0.6665, 0.5172], ["C", 0.8354, 0.0015, 0.517], ["C", 0.6684, 0.1682, 0.5178], ["C", 0.8346, 0.4986, 0.5181], ["C", 0.0022, 0.8338, 0.5183], ["C", 0.001, 0.3352, 0.5191], ["Si", 0.1676, 0.6665, 0.4825], ["Si", 0.3333, 0.9998, 0.4824], ["Si", 0.1674, 0.1676, 0.4825], ["Si", 0.3333, 0.4999, 0.4822], ["Si", 0.5001, 0.8336, 0.4816], ["Si", 0.4988, 0.332, 0.4824], ["Si", 0.6655, 0.6663, 0.4805], ["Si", 0.8339, 0.0011, 0.4812], ["Si", 0.6664, 0.1667, 0.4817], ["Si", 0.8336, 0.4986, 0.4809], ["Si", 0.0014, 0.8341, 0.481], ["Si", 0.0008, 0.334, 0.4823], ["C", 0.1667, 0.5, 0.4695], ["C", 0.3333, 0.8333, 0.4695], ["C", 0.1667, 1.0, 0.4695], ["C", 0.3333, 0.3333, 0.4695], ["C", 0.5, 0.6667, 0.4695], ["C", 0.5, 0.1667, 0.4695], ["C", 0.6667, 0.5, 0.4695], ["C", 0.8333, 0.8333, 0.4695], ["C", 0.6667, 1.0, 0.4695], ["C", 0.8333, 0.3333, 0.4695], ["C", 0.0, 0.6667, 0.4695], ["C", 0.0, 0.1667, 0.4695], ["Si", 0.1667, 0.5, 0.4328], ["Si", 0.3333, 0.8333, 0.4328], ["Si", 0.1667, 1.0, 0.4328], ["Si", 0.3333, 0.3333, 0.4328], ["Si", 0.5, 0.6667, 0.4328], ["Si", 0.5, 0.1667, 0.4328], ["Si", 0.6667, 0.5, 0.4328], ["Si", 0.8333, 0.8333, 0.4328], ["Si", 0.6667, 1.0, 0.4328], ["Si", 0.8333, 0.3333, 0.4328], ["Si", 0.0, 0.6667, 0.4328], ["Si", 0.0, 0.1667, 0.4328], ["C", 0.1667, 0.6667, 0.4206], ["C", 0.3333, 0.0, 0.4206], ["C", 0.1667, 0.1667, 0.4206], ["C", 0.3333, 0.5, 0.4206], ["C", 0.5, 0.8333, 0.4206], ["C", 0.5, 0.3333, 0.4206], ["C", 0.6667, 0.6667, 0.4206], ["C", 0.8333, 0.0, 0.4206], ["C", 0.6667, 0.1667, 0.4206], ["C", 0.8333, 0.5, 0.4206], ["C", 0.0, 0.8333, 0.4206], ["C", 0.0, 0.3333, 0.4206], ["Si", 0.1667, 0.6667, 0.3841], ["Si", 0.3333, 0.0, 0.3841], ["Si", 0.1667, 0.1667, 0.3841], ["Si", 0.3333, 0.5, 0.3841], ["Si", 0.5, 0.8333, 0.3841], ["Si", 0.5, 0.3333, 0.3841], ["Si", 0.6667, 0.6667, 0.3841], ["Si", 0.8333, 0.0, 0.3841], ["Si", 0.6667, 0.1667, 0.3841], ["Si", 0.8333, 0.5, 0.3841], ["Si", 0.0, 0.8333, 0.3841], ["Si", 0.0, 0.3333, 0.3841], ["C", 1.0, 0.5, 0.372], ["C", 0.1667, 0.8333, 0.372], ["C", 0.0, 0.0, 0.372], ["C", 0.1667, 0.3333, 0.372], ["C", 0.3333, 0.6667, 0.372], ["C", 0.3333, 0.1667, 0.372], ["C", 0.5, 0.5, 0.372], ["C", 0.6667, 0.8333, 0.372], ["C", 0.5, 1.0, 0.372], ["C", 0.6667, 0.3333, 0.372], ["C", 0.8333, 0.6667, 0.372], ["C", 0.8333, 0.1667, 0.372], ["Si", 1.0, 0.5, 0.3354], ["Si", 0.1667, 0.8333, 0.3354], ["Si", 0.0, 0.0, 0.3354], ["Si", 0.1667, 0.3333, 0.3354], ["Si", 0.3333, 0.6667, 0.3354], ["Si", 0.3333, 0.1667, 0.3354], ["Si", 0.5, 0.5, 0.3354], ["Si", 0.6667, 0.8333, 0.3354], ["Si", 0.5, 1.0, 0.3354], ["Si", 0.6667, 0.3333, 0.3354], ["Si", 0.8333, 0.6667, 0.3354], ["Si", 0.8333, 0.1667, 0.3354], ["C", 0.1667, 0.6667, 0.3232], ["C", 0.3333, 0.0, 0.3232], ["C", 0.1667, 0.1667, 0.3232], ["C", 0.3333, 0.5, 0.3232], ["C", 0.5, 0.8333, 0.3232], ["C", 0.5, 0.3333, 0.3232], ["C", 0.6667, 0.6667, 0.3232], ["C", 0.8333, 0.0, 0.3232], ["C", 0.6667, 0.1667, 0.3232], ["C", 0.8333, 0.5, 0.3232], ["C", 0.0, 0.8333, 0.3232], ["C", 0.0, 0.3333, 0.3232], ["H", 0.1667, 0.6667, 0.3025], ["H", 0.3333, 0.0, 0.3025], ["H", 0.1667, 0.1667, 0.3025], ["H", 0.3333, 0.5, 0.3025], ["H", 0.5, 0.8333, 0.3025], ["H", 0.5, 0.3333, 0.3025], ["H", 0.6667, 0.6667, 0.3025], ["H", 0.8333, 0.0, 0.3025], ["H", 0.6667, 0.1667, 0.3025], ["H", 0.8333, 0.5, 0.3025], ["H", 0.0, 0.8333, 0.3025], ["H", 0.0, 0.3333, 0.3025], ["Si", 0.9978, 0.4952, 0.0008], ["Si", 0.1615, 0.8269, 0.9989], ["Si", 0.0002, 0.9972, 0.9996], ["Si", 0.1632, 0.3308, 0.0008], ["Si", 0.3365, 0.6703, 0.999], ["Si", 0.3311, 0.166, 0.0], ["Si", 0.4939, 0.5006, 0.9981], ["Si", 0.6665, 0.8317, 0.0082], ["Si", 0.5004, 0.0048, 0.9986], ["Si", 0.6637, 0.334, 0.9988], ["Si", 0.833, 0.6643, 0.9991], ["Si", 0.8272, 0.1611, 0.9989], ["C", 0.1666, 0.6649, 0.0118], ["C", 0.3298, 0.9967, 0.011], ["C", 0.1646, 0.1646, 0.0125], ["C", 0.3303, 0.5005, 0.0118], ["C", 0.5012, 0.8367, 0.0123], ["C", 0.4973, 0.3343, 0.0114], ["C", 0.6653, 0.6633, 0.0117], ["C", 0.8345, 0.9987, 0.0124], ["C", 0.665, 0.1676, 0.0119], ["C", 0.8319, 0.4991, 0.0121], ["C", 0.9981, 0.831, 0.0118], ["C", 0.9954, 0.3279, 0.0121], ["Si", 0.1665, 0.666, 0.0483], ["Si", 0.3327, 0.9995, 0.048], ["Si", 0.1667, 0.1661, 0.0487], ["Si", 0.3322, 0.4995, 0.0483], ["Si", 0.4995, 0.8342, 0.0494], ["Si", 0.499, 0.3333, 0.048], ["Si", 0.6665, 0.6649, 0.0492], ["Si", 0.8344, 0.0007, 0.0495], ["Si", 0.6664, 0.1675, 0.0482], ["Si", 0.8333, 0.4997, 0.0484], ["Si", 0.0003, 0.8328, 0.0483], ["Si", 0.9987, 0.3325, 0.0485], ["C", 0.1667, 0.5, 0.0608], ["C", 0.3333, 0.8333, 0.0608], ["C", 0.1667, 1.0, 0.0608], ["C", 0.3333, 0.3333, 0.0608], ["C", 0.5, 0.6667, 0.0608], ["C", 0.5, 0.1667, 0.0608], ["C", 0.6667, 0.5, 0.0608], ["C", 0.8333, 0.8333, 0.0608], ["C", 0.6667, 1.0, 0.0608], ["C", 0.8333, 0.3333, 0.0608], ["C", 0.0, 0.6667, 0.0608], ["C", 0.0, 0.1667, 0.0608], ["Si", 0.1667, 0.5, 0.0974], ["Si", 0.3333, 0.8333, 0.0974], ["Si", 0.1667, 1.0, 0.0974], ["Si", 0.3333, 0.3333, 0.0974], ["Si", 0.5, 0.6667, 0.0974], ["Si", 0.5, 0.1667, 0.0974], ["Si", 0.6667, 0.5, 0.0974], ["Si", 0.8333, 0.8333, 0.0974], ["Si", 0.6667, 1.0, 0.0974], ["Si", 0.8333, 0.3333, 0.0974], ["Si", 0.0, 0.6667, 0.0974], ["Si", 0.0, 0.1667, 0.0974], ["C", 0.1667, 0.6667, 0.1096], ["C", 0.3333, 0.0, 0.1096], ["C", 0.1667, 0.1667, 0.1096], ["C", 0.3333, 0.5, 0.1096], ["C", 0.5, 0.8333, 0.1096], ["C", 0.5, 0.3333, 0.1096], ["C", 0.6667, 0.6667, 0.1096], ["C", 0.8333, 0.0, 0.1096], ["C", 0.6667, 0.1667, 0.1096], ["C", 0.8333, 0.5, 0.1096], ["C", 0.0, 0.8333, 0.1096], ["C", 0.0, 0.3333, 0.1096], ["Si", 0.1667, 0.6667, 0.1462], ["Si", 0.3333, 0.0, 0.1462], ["Si", 0.1667, 0.1667, 0.1462], ["Si", 0.3333, 0.5, 0.1462], ["Si", 0.5, 0.8333, 0.1462], ["Si", 0.5, 0.3333, 0.1462], ["Si", 0.6667, 0.6667, 0.1462], ["Si", 0.8333, 0.0, 0.1462], ["Si", 0.6667, 0.1667, 0.1462], ["Si", 0.8333, 0.5, 0.1462], ["Si", 0.0, 0.8333, 0.1462], ["Si", 0.0, 0.3333, 0.1462], ["C", 1.0, 0.5, 0.1582], ["C", 0.1667, 0.8333, 0.1582], ["C", 0.0, 0.0, 0.1582], ["C", 0.1667, 0.3333, 0.1582], ["C", 0.3333, 0.6667, 0.1582], ["C", 0.3333, 0.1667, 0.1582], ["C", 0.5, 0.5, 0.1582], ["C", 0.6667, 0.8333, 0.1582], ["C", 0.5, 1.0, 0.1582], ["C", 0.6667, 0.3333, 0.1582], ["C", 0.8333, 0.6667, 0.1582], ["C", 0.8333, 0.1667, 0.1582], ["Si", 1.0, 0.5, 0.1949], ["Si", 0.1667, 0.8333, 0.1949], ["Si", 0.0, 0.0, 0.1949], ["Si", 0.1667, 0.3333, 0.1949], ["Si", 0.3333, 0.6667, 0.1949], ["Si", 0.3333, 0.1667, 0.1949], ["Si", 0.5, 0.5, 0.1949], ["Si", 0.6667, 0.8333, 0.1949], ["Si", 0.5, 1.0, 0.1949], ["Si", 0.6667, 0.3333, 0.1949], ["Si", 0.8333, 0.6667, 0.1949], ["Si", 0.8333, 0.1667, 0.1949], ["C", 0.1667, 0.6667, 0.2071], ["C", 0.3333, 0.0, 0.2071], ["C", 0.1667, 0.1667, 0.2071], ["C", 0.3333, 0.5, 0.2071], ["C", 0.5, 0.8333, 0.2071], ["C", 0.5, 0.3333, 0.2071], ["C", 0.6667, 0.6667, 0.2071], ["C", 0.8333, 0.0, 0.2071], ["C", 0.6667, 0.1667, 0.2071], ["C", 0.8333, 0.5, 0.2071], ["C", 0.0, 0.8333, 0.2071], ["C", 0.0, 0.3333, 0.2071], ["H", 0.1667, 0.6667, 0.2278], ["H", 0.3333, 0.0, 0.2278], ["H", 0.1667, 0.1667, 0.2278], ["H", 0.3333, 0.5, 0.2278], ["H", 0.5, 0.8333, 0.2278], ["H", 0.5, 0.3333, 0.2278], ["H", 0.6667, 0.6667, 0.2278], ["H", 0.8333, 0.0, 0.2278], ["H", 0.6667, 0.1667, 0.2278], ["H", 0.8333, 0.5, 0.2278], ["H", 0.0, 0.8333, 0.2278], ["H", 0.0, 0.3333, 0.2278], ["Sr", 0.9239, 0.3294, 0.7514], ["O", 0.5149, 0.0017, 0.5614], ["O", 0.2234, 0.4415, 0.6944], ["Sr", 0.5788, 0.6222, 0.8411], ["O", 0.0123, 0.4979, 0.7941], ["Sr", 0.0344, 0.5044, 0.8796], ["Sr", 0.7867, 0.2304, 0.8199], ["O", 0.7424, 0.9709, 0.8222], ["Ga", 0.9793, 0.6411, 0.9525], ["O", 0.7305, 0.146, 0.7765], ["Sr", 0.1903, 0.2667, 0.876], ["O", 0.0554, 0.0188, 0.855], ["Sr", 0.1675, 0.0382, 0.6584], ["O", 0.1571, 0.3204, 0.9691], ["Ga", 0.4959, 0.2169, 0.6459], ["O", 0.1437, 0.8071, 0.9668], ["Ga", 0.9538, 0.8401, 0.7642], ["O", 0.7957, 0.8384, 0.7509], ["Sr", 0.4949, 0.3569, 0.9378], ["Sr", 0.2016, 0.7717, 0.7791], ["Sr", 0.8308, 0.3088, 0.5942], ["O", 0.5365, 0.1906, 0.9119], ["O", 0.255, 0.5281, 0.8959], ["O", 0.6804, 0.3391, 0.5621], ["O", 0.3778, 0.3811, 0.843], ["O", 0.3609, 0.6966, 0.9683], ["O", 0.3271, 0.9695, 0.8146], ["Sr", 0.8132, 0.9014, 0.7025], ["O", 0.6098, 0.34, 0.8089], ["O", 0.9786, 0.569, 0.9207], ["O", 0.026, 0.5029, 0.6541], ["Sr", 0.9901, 0.043, 0.8117], ["O", 0.3729, 0.0171, 0.644], ["Sr", 0.6354, 0.888, 0.7765], ["Sr", 0.1793, 0.4648, 0.8199], ["Sr", 0.4467, 0.1923, 0.8415], ["O", 0.4473, 0.6513, 0.8065], ["O", 0.9753, 0.8105, 0.6852], ["O", 0.0092, 0.1503, 0.6737], ["Ga", 0.1515, 0.1623, 0.953], ["O", 0.0282, 0.9096, 0.6198], ["Sr", 0.5372, 0.6823, 0.5949], ["O", 0.8351, 0.6623, 0.9674], ["O", 0.9968, 0.2431, 0.6157], ["O", 0.1738, 0.3474, 0.5628], ["Sr", 0.8442, 0.0066, 0.6359], ["Sr", 0.3432, 0.9775, 0.5928], ["O", 0.1532, 0.8275, 0.5637], ["Ga", 0.1321, 0.2376, 0.7016], ["Sr", 0.7928, 0.2594, 0.671], ["Sr", 0.3232, 0.9827, 0.9369], ["Sr", 0.4866, 0.3563, 0.7143], ["O", 0.1351, 0.002, 0.7608], ["Ga", 0.3662, 0.7151, 0.8835], ["Ga", 0.5701, 0.0611, 0.8942], ["O", 0.2543, 0.7282, 0.6922], ["O", 0.3732, 0.6058, 0.6307], ["Sr", 0.8115, 0.0189, 0.868], ["Sr", 0.2082, 0.5166, 0.9413], ["O", 0.2507, 0.1549, 0.701], ["Sr", 0.8251, 0.5801, 0.7143], ["Sr", 0.9117, 0.7646, 0.5823], ["O", 0.3183, 0.1636, 0.968], ["Sr", 0.1865, 0.8946, 0.7162], ["Sr", 0.4481, 0.8454, 0.6534], ["Sr", 0.1779, 0.5239, 0.5905], ["O", 0.5446, 0.7667, 0.8695], ["O", 0.9911, 0.5051, 0.5636], ["Sr", 0.538, 0.3685, 0.593], ["O", 0.3713, 0.2904, 0.7549], ["O", 0.9475, 0.7918, 0.7999], ["O", 0.2347, 0.7079, 0.8571], ["O", 0.5004, 0.0036, 0.9674], ["Sr", 0.788, 0.2826, 0.9379], ["O", 0.9971, 0.4916, 0.969], ["Ga", 0.1077, 0.5392, 0.6874], ["O", 0.6591, 0.3374, 0.9677], ["O", 0.9434, 0.4368, 0.7068], ["Sr", 0.4109, 0.6796, 0.7184], ["O", 0.3653, 0.2824, 0.6343], ["O", 0.6421, 0.2606, 0.6228], ["O", 0.4065, 0.851, 0.7515], ["O", 0.6808, 0.8362, 0.5601], ["O", 0.8243, 0.1497, 0.5614], ["O", 0.7112, 0.6221, 0.6188], ["O", 0.9851, 0.9842, 0.5613], ["O", 0.6905, 0.3872, 0.7452], ["Sr", 0.4216, 0.411, 0.7943], ["Sr", 0.9291, 0.6755, 0.6457], ["Sr", 0.1121, 0.842, 0.8392], ["Sr", 0.4758, 0.8722, 0.8321], ["O", 0.4946, 0.5182, 0.9674], ["O", 0.339, 0.1653, 0.5648], ["O", 0.5221, 0.5185, 0.5619], ["O", 0.0506, 0.2046, 0.7341], ["O", 0.3525, 0.6825, 0.563], ["Sr", 0.5201, 0.1622, 0.7683], ["Ga", 0.6677, 0.9872, 0.5751], ["Ga", 0.1742, 0.192, 0.7582], ["O", 0.1506, 0.2698, 0.7894], ["O", 0.6001, 0.0972, 0.8591], ["O", 0.4169, 0.8723, 0.9061], ["O", 0.6325, 0.9413, 0.6087], ["O", 0.7319, 0.0683, 0.9094], ["O", 0.2198, 0.2075, 0.9208], ["Sr", 0.133, 0.156, 0.5908], ["O", 0.9998, 0.7115, 0.7479], ["O", 0.5995, 0.626, 0.7001], ["Sr", 0.174, 0.3775, 0.6468], ["O", 0.0028, 0.0021, 0.9679], ["Sr", 0.6187, 0.8978, 0.9455], ["Sr", 0.8127, 0.5291, 0.7838], ["Sr", 0.539, 0.5327, 0.6554], ["O", 0.9938, 0.298, 0.853], ["O", 0.6818, 0.9767, 0.6728], ["O", 0.8135, 0.1334, 0.9683], ["O", 0.5997, 0.3318, 0.6742]]}, "definitions": "The barrier for holes is the channel's valence edge less the insulator's, and that for electrons is the insulator's conduction edge less the channel's. By our own rule, the glass's valence edge passes over one filled level for every 20 anions, which in oxides usually puts it 0.2 to 0.7 eV under the highest, and with nitrogen can put it further. Its conduction edge passes over up to as many empty levels that are spread over fewer than ten atoms.", "run_times": ["r²SCAN and HSE06 on the channel's crystal (8 atoms): 8 s on 16 vCPUs (Intel Xeon).", "melt, quench and vibrations of the glass with PET-MAD, 6 runs (105 atoms): 893 to 1,102 s each on 4 vCPUs (Intel Xeon).", "r²SCAN relaxation of the glass in the DFT code, 6 runs (105 atoms): 218 to 1,026 s each on 16 vCPUs (AMD EPYC, Intel Xeon).", "levels of the glass in the DFT code, once with HSE06 and twice with dielectric-dependent PBE0, 6 runs (105 atoms): 421 to 1,107 s each on 16 vCPUs (AMD EPYC, Intel Xeon).", "melt and quench of the insulator on the channel with PET-MAD, 10 runs (285 atoms): 1,102 to 1,656 s each on 16 vCPUs (AMD EPYC).", "r²SCAN relaxation of the stack in the DFT code, 10 runs (381 atoms): 275 to 847 s each on 16 vCPUs (AMD EPYC, Intel Xeon)."]}